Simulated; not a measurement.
{"formula": "Ba3Au3In8", "space_group": "Immm", "property": "Mössbauer parameters", "of": {"nucleus": "197Au"}, "method": {"name": "r²SCAN", "program": "dft", "known_error": "Those of linear gold(I) were 11 to 38% too small, and those of square-planar gold(III) up to 1.9 mm/s off, most of all where the measured one is near zero."}, "notes": ["Spin–orbit coupling is left out, which can move the gradients at and beside Au and In. In our tests it moved some heavy elements' by next to nothing, and Bi's in Bi₂Se₃ by over half.", "The line was fitted to shifts from −1.47 to +2.45 mm/s, so one outside that range may be further off."], "structure": {"cell": {"a": 4.901, "b": 11.681, "c": 13.698}, "sites": [["Ba", "2a", 0, 0, 0], ["Ba", "4i", 0, 0, 0.3336], ["Au", "2d", 0.5, 0, 0.5], ["Au", "4h", 0, 0.2493, 0.5], ["In", "8l", 0, 0.2822, 0.1166], ["In", "8l", 0, 0.3677, 0.3243]], "relaxed_in": "r²SCAN", "starting_structure": "a calculated one from the Alexandria database"}, "values": {"sites": {"Au1": {"isomer_shift_mm_per_s": null, "quadrupole_splitting_mm_per_s": 2.89, "Vzz_1e21_V_per_m2": 26.7, "asymmetry": 0.35, "Vzz_axis": "along a"}, "Au2": {"isomer_shift_mm_per_s": null, "quadrupole_splitting_mm_per_s": 2.04, "Vzz_1e21_V_per_m2": 19.0, "asymmetry": 0.26, "Vzz_axis": "along b"}}}, "ground_state": {"method": "r²SCAN", "program": "dft", "energy_above_hull_meV_per_atom": 83, "magnetic_order": "none"}, "notes_on_the_results": {"notes": ["The parameters are for atoms at rest. Velocities are for the γ ray of 77.3 keV. The splitting has the sign of eQVzz, for the ground level's tabulated quadrupole moment Q of +547 mb (Stone, IAEA, INDC(NDS)-0833, 2021). A site's number counts its element's sites in the structure's order.", "At Au1 the isomer shift comes out as +5.65 mm/s.", "At Au2 the isomer shift comes out as +3.12 mm/s.", "By Löwdin's projections in the DFT code, Au1's d orbitals hold 9.67 electrons, and dxy + dx²−y² − (dxz + dyz)/2 − dz² is −0.04, with z along the axis of Vzz; Au2's d orbitals hold 9.65 electrons, and dxy + dx²−y² − (dxz + dyz)/2 − dz² is −0.06, with z along the axis of Vzz. These counts move charge from anions to cations, so they compare only between sites with like neighbours, and to about 0.03 electron. A positive imbalance makes Vzz more positive, but uneven p orbitals, which aren't counted, often outweigh it.", "The isomer shift is against a source in Pt, from the density at the nucleus by a straight line that is fitted to the measured shifts of 12 sites. It misses those by nearly a fifth of their range, so the shift isn't given as a value."]}, "run_times": {"this_property": ["r²SCAN single point with electric field gradients (14 atoms, 640 k-points): 3.2 min on 4 vCPUs (Intel Xeon).", "r²SCAN single point with electric field gradients on a coarser k-mesh as a check (14 atoms, 288 k-points): 39 s on 4 vCPUs (Intel Xeon).", "r²SCAN single point (14 atoms, 288 k-points): 29 s on 16 vCPUs (Intel Xeon).", "Together these used 23 vCPU-minutes."]}}